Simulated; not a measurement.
{"formula": "WMo3Se4S4", "space_group": "P3m1", "property": "relaxed structure and formation energy", "method": {"name": "r²SCAN+rVV10", "program": "dft", "known_error": "On layered crystals in our tests, it missed measured formation enthalpies by 0.08 eV per atom and volumes by 1.9% on average. Its competing phases and elements may have used any of our builds. Put on one zero, their energies agreed within 0.13 meV per atom in nine of ten, but about one magnetic run in fifty ended in another state."}, "notes": ["A learned potential took the relaxation's first steps, and DFT finished it. No distortion of lower symmetry was looked for, except any that an order of spins or orbitals brings, so the crystal may be unstable against one.", "The values with spin–orbit coupling rest on a further run, with no atom moved. All the others leave it out.", "The hull is built from a list of measured and predicted phases of these elements, in the same method. Most of those were relaxed by a learned potential and then loosely by DFT, which in a few left the potential's cell as it was.", "In our tests the cohesive energies of 22 transition metals missed by 0.4 eV per atom on average, and a compound carries its elements' errors in proportion.", "A label such as Mo1 counts that element's sites, in the structure's order.", "The formation energy is relative to bcc W, bcc Mo, trigonal Se and orthorhombic S₈.", "With spin–orbit coupling a gap in r²SCAN+rVV10 is usually too narrow, so it needn't be nearer the real one than the gap without."], "caution": "Some of these results are doubtful; see the notes after them.", "structure": {"cell": {"a": 3.236, "c": 25.564}, "sites": [["W", "1a", 0, 0, 0], ["Mo", "1a", 0, 0, 0.4912], ["Mo", "1b", "1/3", "2/3", 0.25], ["Mo", "1b", "1/3", "2/3", 0.7409], ["Se", "1a", 0, 0, 0.6751], ["Se", "1a", 0, 0, 0.8067], ["Se", "1b", "1/3", "2/3", 0.0661], ["Se", "1b", "1/3", "2/3", 0.9339], ["S", "1a", 0, 0, 0.1899], ["S", "1a", 0, 0, 0.31], ["S", "1b", "1/3", "2/3", 0.4311], ["S", "1b", "1/3", "2/3", 0.5513]], "relaxed_in": "r²SCAN+rVV10", "before_relaxation": {"source": "a calculated one from the Alexandria database", "space_group": "P3m1", "cell": {"a": 3.256, "c": 31.129}, "sites": [["W", "1a", 0, 0, 0], ["Mo", "1a", 0, 0, 0.4538], ["Mo", "1b", "1/3", "2/3", 0.2292], ["Mo", "1b", "1/3", "2/3", 0.7621], ["Se", "1a", 0, 0, 0.7076], ["Se", "1a", 0, 0, 0.8167], ["Se", "1b", "1/3", "2/3", 0.0549], ["Se", "1b", "1/3", "2/3", 0.9451], ["S", "1a", 0, 0, 0.1796], ["S", "1a", 0, 0, 0.2788], ["S", "1b", "1/3", "2/3", 0.4042], ["S", "1b", "1/3", "2/3", 0.5034]]}}, "values": {"formation_energy_eV_per_atom": -0.826, "energy_above_hull_meV_per_atom": 29, "cohesive_energy_eV_per_atom": 4.95, "band_gap_eV": 0.61, "gap_is_direct": false, "least_direct_gap_eV": 0.66, "density_g_per_cm3": 6.56, "volume_Å3_per_atom": 19.32, "magnetic_order": "none", "formation_energy_with_spin_orbit_eV_per_atom": -0.818, "band_gap_with_spin_orbit_eV": 0.44, "least_direct_gap_with_spin_orbit_eV": 0.44, "dimensions_of_bonding": 2, "is_polar": true, "nearest_neighbours_Å": {"Mo–S": 2.42, "Mo–Se": 2.51, "W–Se": 2.52}, "neighbours": {"W": "6 Se at 2.52 Å and 6 W at 3.24 Å [WSe₆ trigonal prism]", "Mo1 and Mo2": "6 S at 2.42 Å and 6 Mo at 3.24 Å [MoS₆ trigonal prism]", "Mo3": "6 Se at 2.51 Å and 6 Mo at 3.24 Å [MoSe₆ trigonal prism]", "Se1 and Se2": "3 Mo at 2.51 Å", "Se3 and Se4": "3 W at 2.52 Å", "S1, S2, S3 and S4": "3 Mo at 2.42 Å"}, "lowest_mixture_of_other_formulas": [{"formula": "Mo3Se4S2", "space_group": "Cmcm", "share_of_atoms": 0.75, "formation_energy_eV_per_atom": -0.834, "structure_is_from": "our own calculations"}, {"formula": "WS2", "space_group": "P6_3/mmc", "share_of_atoms": 0.25, "formation_energy_eV_per_atom": -0.916, "structure_is_from": "the Materials Project"}], "energy_above_that_mixture_meV_per_atom": 29}, "notes_on_the_results": {"notes": ["With a gap as narrow as this crystal's, r²SCAN+rVV10 can put the wrong valley lowest, as it does in Ge.", "The crystal's relaxation moved far from the starting structure.", "Through its 6 Se, W shares edges with 6 W. Through their 6 S, Mo1 and Mo2 each share edges with 6 Mo. Through its 6 Se, Mo3 shares edges with 6 Mo.", "The strongest bonds, judged by their lengths, form layers, and the shortest contact between those is S–S at 3.62 Å.", "Another structure of this formula, one from the Materials Project in space group P3m1 too but with its atoms arranged differently, lies 15 meV per atom below the crystal. That structure has a formation energy of −0.841 eV per atom and 19.3 Å³ per atom, and is listed with 12 atoms in its primitive cell. On its own mesh of k-points, that structure's gap is 0.6 eV in r²SCAN+rVV10 (a full calculation, which looks between those k-points, may find it up to 1 eV narrower, or closed).", "No moments survive from a start with parallel spins.", "The band gap is indirect, from Γ to K. The least direct gap lies at K.", "At its size, the gap in r²SCAN+rVV10 is typically 20 to 40% too narrow, by our tests, and can be under half the real one."]}, "run_times": {"relaxation_and_ground_state": ["The learned potential PET-MAD, first guess at the structure, which DFT may not use (12 atoms): 14 s on 4 vCPUs (AMD EPYC).", "r²SCAN+rVV10 single point, 3 runs (12 atoms): from 10 s (64 k-points) to 20 s (288 k-points) on 4 vCPUs (AMD EPYC), summing to 45 s.", "r²SCAN+rVV10 relaxation, 3 runs (12 atoms): from 10 s (225 k-points, 2 steps) to 17 s (81 k-points, 9 steps) on 16 vCPUs (AMD EPYC), summing to 39 s.", "r²SCAN+rVV10 single point with band energies, 2 runs (12 atoms, 144 k-points): 9 s (bands at 37 k-points) and 15 s (bands at 122 k-points) on 16 vCPUs (AMD EPYC).", "r²SCAN+rVV10 single point with band energies (12 atoms, 144 k-points, bands at 21 k-points): 18 s on 4 vCPUs (AMD EPYC).", "r²SCAN+rVV10+SOC single point with band energies, 2 runs (12 atoms, 64 k-points): 11 s (with a search for the band edges over many further k-points) and 13 s (bands at 9 k-points) on 16 vCPUs (AMD EPYC).", "Together these used 28 vCPU-minutes."]}}